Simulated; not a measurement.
{"formula": "Ti4Co5Ga", "space_group": "P4/mmm", "property": "electric field gradients and quadrupole couplings", "method": {"name": "r²SCAN", "program": "dft", "known_error": "In our tests on 74 crystals, none a known magnet or with a U, 83 quadrupole couplings lay typically 10% from the measured ones, but small ones can be far off, and in four salts with nearly degenerate d orbitals Fe's Mössbauer splittings were mostly 1.6 to 3 times too large."}, "notes": ["The gradients are for atoms at rest. Vzz is the tensor's principal value of largest size. A coupling is the size of eQVzz/h, for the isotope's tabulated quadrupole moment Q (Stone, IAEA, INDC(NDS)-0833, 2021). A site's number counts its element's sites in the structure's order.", "The gradients are those of the magnetic state, whose order, uneven filling of the orbitals or slight distortion can give a site a gradient or an asymmetry that the structure's symmetry forbids. Where it makes a site's atoms differ, the largest is given. An NQR line leaves out the hyperfine field of that order, which would split it.", "The remaining notes are on the crystal's structure and ground state.", "r²SCAN puts the magnetic metals Cr, Fe and Co too low in energy beside many of their compounds, so one that has been made can seem unstable, most of all where that element is among its competing phases.", "r²SCAN can give a metal moments that are too large, or that the real one lacks, and can choose the wrong order."], "structure": {"cell": {"a": 2.974, "c": 14.688}, "sites": [["Ti", "2g", 0, 0, 0.1025], ["Ti", "2g", 0, 0, 0.3076], ["Co", "1c", 0.5, 0.5, 0], ["Co", "2h", 0.5, 0.5, 0.2039], ["Co", "2h", 0.5, 0.5, 0.4027], ["Ga", "1b", 0, 0, 0.5]], "relaxed_in": "r²SCAN", "starting_structure": "a calculated one from the Alexandria database"}, "values": {"sites": {"Ti1": {"Vzz_1e21_V_per_m2": -0.13, "asymmetry": 0.0, "isotope": "49Ti", "quadrupole_coupling_size_MHz": 0.749, "highest_NQR_line_MHz": 0.16}, "Ti2": {"Vzz_1e21_V_per_m2": 0.8, "asymmetry": 0.0, "isotope": "49Ti", "quadrupole_coupling_size_MHz": 4.77, "highest_NQR_line_MHz": 1.02}, "Co1": {"Vzz_1e21_V_per_m2": 0.19, "asymmetry": 0.0, "isotope": "59Co", "quadrupole_coupling_size_MHz": 1.89, "highest_NQR_line_MHz": 0.406}, "Co2": {"Vzz_1e21_V_per_m2": 0.29, "asymmetry": 0.0, "isotope": "59Co", "quadrupole_coupling_size_MHz": 2.98, "highest_NQR_line_MHz": 0.638}, "Co3": {"Vzz_1e21_V_per_m2": -4.51, "asymmetry": 0.0, "isotope": "59Co", "quadrupole_coupling_size_MHz": 45.8, "highest_NQR_line_MHz": 9.82}, "Ga": {"Vzz_1e21_V_per_m2": -5.06, "asymmetry": 0.0, "Vzz_axis": "along c (towards a neighbouring Ti)", "isotope": "69Ga", "quadrupole_coupling_size_MHz": 20.9, "highest_NQR_line_MHz": 10.5}}}, "ground_state": {"method": "r²SCAN", "program": "dft", "energy_above_hull_meV_per_atom": 57, "magnetic_order": "ferromagnetic"}, "notes_on_the_results": {"notes": ["By Löwdin's projections, Ga's p orbital along the axis of Vzz holds 1.01 electrons, and the two across it 0.82 each on average. These counts move charge from anions to cations, so they compare only between sites with like neighbours, and to about 0.03 electron. In our tests an imbalance of under 0.2 electron followed the gradient poorly.", "At Ti1, Ti2, Co1, Co2 and Co3, a coarser mesh of k-points may change the gradient by up to a quarter, or by 0.04 × 10²¹ V/m² where it is small."]}, "run_times": {"this_property": ["r²SCAN single point with electric field gradients, 2 runs (10 atoms, spin-polarised): 61 s (1,350 k-points) and 2.0 min (3,136 k-points) on 16 vCPUs (AMD EPYC).", "r²SCAN single point (10 atoms, 676 k-points, spin-polarised): 1.9 min on 4 vCPUs (AMD EPYC).", "Together these used 55 vCPU-minutes."]}}